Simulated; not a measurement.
{"formula": "TiAsS", "space_group": "Immm", "property": "electric field gradients and quadrupole couplings", "method": {"name": "r²SCAN", "program": "dft", "known_error": "In our tests on 74 crystals, 83 quadrupole couplings of various elements lay typically 10% from the measured ones, and within 25% four times in five, though small ones can be far off."}, "notes": ["The gradients are for atoms at rest. Vzz is the tensor's principal value of largest size. A coupling is the size of eQVzz/h, for the isotope's tabulated quadrupole moment Q (Stone, IAEA, INDC(NDS)-0833, 2021)."], "caution": "Some of these results are doubtful; see the notes after them.", "values": {"sites": {"Ti": {"Vzz_1e21_V_per_m2": 2.06, "asymmetry": 0.48, "isotope": "49Ti", "quadrupole_coupling_size_MHz": 12.3, "highest_NQR_line_MHz": 2.57}, "As": {"Vzz_1e21_V_per_m2": 16.7, "asymmetry": 0.47, "Vzz_axis": "along b (towards a neighbouring As)", "isotope": "75As", "quadrupole_coupling_size_MHz": 126, "highest_NQR_line_MHz": 65.0}, "S": {"Vzz_1e21_V_per_m2": -1.12, "asymmetry": 0.56, "isotope": "33S", "quadrupole_coupling_size_MHz": 1.88, "highest_NQR_line_MHz": 0.986}}}, "structure": {"cell": {"a": 3.43, "b": 4.977, "c": 11.825}, "sites": [["Ti", "4i", 0, 0, 0.3623], ["As", "4g", 0, 0.2419, 0], ["S", "4j", 0.5, 0, 0.2128]], "relaxed_in": "r²SCAN", "starting_structure": "a calculated one from the Alexandria database"}, "ground_state": {"method": "r²SCAN", "program": "dft", "energy_above_hull_meV_per_atom": 61, "magnetic_order": "none"}, "notes_on_the_results": {"notes": ["By Löwdin's projections, As's p orbital along the axis of Vzz holds 0.98 electrons, and the two across it 1.29 each on average. These counts move charge from anions to cations, so they compare only between sites with like neighbours, and to about 0.03 electron. In our tests such counts followed large changes of a gradient, but not always those of about 10%.", "At Ti and S, a coarser mesh of k-points may change the gradient by up to a quarter, or by 0.04 × 10²¹ V/m² where it is small."]}, "run_times": {"this_property": ["r²SCAN single point with electric field gradients (6 atoms, 3,840 k-points): 16 s on 16 vCPUs (AMD EPYC).", "r²SCAN single point with electric field gradients (6 atoms, 1,920 k-points): 17 s on 4 vCPUs (AMD EPYC).", "r²SCAN single point (6 atoms, 960 k-points): 17 s on 4 vCPUs (AMD EPYC).", "Together these used 6.5 vCPU-minutes."]}}